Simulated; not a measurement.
{"formula": "Cr(O2)F2", "space_group": "C2/m", "property": "electric field gradients and quadrupole couplings", "method": {"name": "r²SCAN+rVV10", "program": "dft", "known_error": "In our tests on 74 crystals, none a known magnet or with a U, 83 quadrupole couplings lay typically 10% from the measured ones, but small ones can be far off, and in four salts with nearly degenerate d orbitals Fe's Mössbauer splittings were mostly 1.6 to 3 times too large."}, "notes": ["The gradients are for atoms at rest. Vzz is the tensor's principal value of largest size. A coupling is the size of eQVzz/h, for the isotope's tabulated quadrupole moment Q (Stone, IAEA, INDC(NDS)-0833, 2021).", "The gradients are those of the magnetic state, whose order, uneven filling of the orbitals or slight distortion can give a site a gradient or an asymmetry that the structure's symmetry forbids. Where it makes a site's atoms differ, the largest is given. An NQR line leaves out the hyperfine field of that order, which would split it.", "The remaining notes are on the crystal's structure and ground state.", "Without a U, the gap in r²SCAN+rVV10 of a compound with moments on an open d shell can be several times too narrow.", "r²SCAN+rVV10 can choose the wrong magnetic order, or give one to a crystal that really has none."], "values": {"sites": {"Cr": {"Vzz_1e21_V_per_m2": -4.93, "asymmetry": 0.37, "isotope": "53Cr", "quadrupole_coupling_size_MHz": 17.9, "highest_NQR_line_MHz": 9.14}, "O": {"Vzz_1e21_V_per_m2": 21.6, "asymmetry": 0.72, "Vzz_axis": "towards a neighbouring O", "isotope": "17O", "quadrupole_coupling_size_MHz": 13.3, "highest_NQR_line_MHz": 3.7}, "F": {"Vzz_1e21_V_per_m2": -8.61, "asymmetry": 0.78}}}, "structure": {"cell": {"a": 9.611, "b": 2.944, "c": 4.541, "beta": 110.57}, "sites": [["Cr", "2a", 0, 0, 0], ["O", "4i", 0.057, 0, 0.4523], ["F", "4i", 0.3671, 0, 0.9688]], "relaxed_in": "r²SCAN+rVV10", "starting_structure": "a calculated one from the Alexandria database"}, "ground_state": {"method": "r²SCAN+rVV10", "program": "dft", "energy_above_hull_meV_per_atom": null, "magnetic_order": "antiferromagnetic"}, "notes_on_the_results": {"notes": ["By Löwdin's projections, O's p orbital along the axis of Vzz holds 1.11 electrons, and the two across it 1.64 each on average. These counts move charge from anions to cations, so they compare only between sites with like neighbours, and to about 0.03 electron. In our tests such counts followed large changes of a gradient, but not always those of about 10%.", "The remaining notes are on the crystal's structure and ground state.", "The crystal's relaxation began in space group P-1 with 5 atoms in the primitive cell, and ended within 0.03 Å of the higher symmetry of space group C2/m."]}, "run_times": {"this_property": ["r²SCAN+rVV10 single point with electric field gradients (10 atoms, 300 k-points, spin-polarised): 49 s on 4 vCPUs (Intel Xeon).", "r²SCAN+rVV10 single point (10 atoms, 300 k-points, spin-polarised): 49 s on 4 vCPUs (Intel Xeon).", "Together these used 6.5 vCPU-minutes."]}}